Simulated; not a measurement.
{"formula": "Ta", "space_group": "Im-3m", "property": "barrier to an atom's migration", "of": {"atom": "Ta", "mechanism": "vacancy", "path": "the easiest"}, "method": {"name": "r²SCAN in a supercell, on paths from nudged elastic bands in the learned potential PET-MAD", "program": "The DFT code, with UPET 0.3.1 and ASE 3.30 for the paths", "known_error": "For vacancies in eight pure metals in our tests, plain r²SCAN missed measured barriers by 0.12 eV on average."}, "notes": ["The barrier is the least energy, above the lowest form of one isolated vacancy, at which the hops that were found join into an endless path. The energy to make the vacancy, its binding to other defects, and zero-point motion are left out.", "The supercell has 54 atoms and repeats every 9.9 Å, with the crystal's lattice held. The vacancy is neutral, since the crystal is a metal.", "The potential's own values and the size corrections come from structures that the learned potential PET-MAD relaxed and DFT didn't. The potential was trained on r²SCAN.", "Each energy has its own size correction, for the strain between the defect and its periodic copies, which the potential finds in a cell of 216 atoms.", "Fixed settings of the search for hops, unless a run says otherwise: BFGS relaxes the defect's forms to 0.015 eV/Å or for 150 steps, whichever comes first. A band starts with 5 to 9 images between its ends, and has springs of 1 eV/Å² and the improved tangent. FIRE moves it to 0.3 eV/Å or for 25 steps, and then, with its top image climbing and looser limits for the others, to 0.04 eV/Å or for 80 steps. A band that passes a resting place is split there. A top image that hasn't settled is then moved on its own, by BFGS. A hop is given up if its ends relax to other places, if over 0.12 eV/Å is left on its top image, or if an atom jumps over 2.2 Å between images. In a larger cell BFGS relaxes each form and saddle to 0.01 eV/Å or for 110 steps, with a saddle kept from moving along its band. Any band still running 120 minutes into the search is stopped, and so is any relaxation at 180 minutes.", "Fixed settings of DFT's correction of a hop: it takes up to 10 quasi-Newton steps, which start from the potential's force constants and move no atom over 0.2 Å. They end once the next is predicted to change the energy by under 0.02 eV, or 0.06 after the last that is allowed, and that change is added. A saddle whose first forces reach 0.15 eV/Å (rms) is also tested by a step off it.", "The values leave out spin–orbit coupling.", "The remaining notes are on the crystal's structure and ground state.", "A real form can lie above another if it is made at high pressure or temperature. DFT can also misrank two forms, as r²SCAN puts rutile above anatase, and hcp Co above bcc."], "caution": "Some of these results are doubtful; see the notes after them.", "values": {"barrier_eV": 0.77, "path_crosses_the_crystal": "in all three directions", "hops_calculated_in_DFT": [{"between": "two Ta sites", "length_Å": 2.86, "direction": "along ⟨111⟩", "saddle_above_the_lowest_form_eV": 0.77}], "neighbours_of_the_moving_atom": {"at_the_limiting_saddle": "6 Ta at 2.79 Å", "nearest_other_atom_there": "Ta at 3.44 Å", "nearest_Ta_there_had_they_not_moved": "2.74 Å", "nearest_Ta_when_it_is_on_its_lattice_site": "14 at 2.86 to 3.30 Å"}, "size_correction_in_the_barrier_eV": -0.01, "by_the_learned_potential_alone": {"barrier_eV": 0.65, "energies_along_the_limiting_hop_without_size_correction_eV": [0.0, 0.23, 0.54, 0.66, 0.56, 0.24, 0.0], "limiting_hop_bows_by_Å": 0.0}}, "structure": {"cell": {"a": 3.305}, "sites": [["Ta", "2a", 0, 0, 0]], "relaxed_in": "r²SCAN", "starting_structure": "a measured one from the Crystallography Open Database"}, "ground_state": {"method": "r²SCAN", "program": "dft", "energy_above_hull_meV_per_atom": 9, "magnetic_order": "none"}, "notes_on_the_results": {"notes": ["On the potential's vacancy and saddle, r²SCAN found forces of 0.12 eV/Å (rms). Relaxing them in r²SCAN moved atoms by up to 0.03 Å. That took 1 step for the vacancy and 1 step for the saddle.", "In the supercell the potential has 0.66 eV for the saddle that limits its own easiest path, and on the same structures, with no atom moved, a second potential, PET-OMat, has 0.74 eV.", "The search follows a limited number of forms and hops, and can miss a lower path. Of 2 candidate hops, 1 was followed to a saddle.", "The remaining notes are on the crystal's structure and ground state.", "The crystal lies 9 meV per atom above another structure of this formula, a measured one (COD 2105715) in space group P-42_1m."]}, "run_times": {"this_property": ["The learned potential PET-MAD, relaxations and nudged elastic bands for a vacancy's hops (53 atoms, at least 1 path, minima and saddles relaxed again with 215 atoms): 76 s on 16 vCPUs (AMD EPYC).", "The learned potential PET-MAD, finite-difference Hessian to precondition DFT's steps, 2 runs (53 atoms): 49 to 52 s each on 4 vCPUs (AMD EPYC).", "r²SCAN single point, 4 runs (53 atoms, 54 k-points): 18 to 31 s each on 16 vCPUs (AMD EPYC), summing to 1.7 min.", "Together these used 54 vCPU-minutes."]}}